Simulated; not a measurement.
{"formula": "Ag2SnF8", "space_group": "C2/m", "property": "relaxed structure and formation energy", "method": {"name": "r²SCAN", "program": "our DFT code", "known_error": "On oxides and halides in our tests, it missed measured formation enthalpies by 0.07 eV per atom and volumes by 1% on average. Its competing phases and elements may have used one too. Put on one zero, their energies agreed within 0.13 meV per atom in nine of ten, but about one magnetic run in fifty ended in another state."}, "notes": ["A learned potential took the relaxation's first steps, and DFT finished it. No distortion of lower symmetry was looked for, except any that an order of spins or orbitals brings, so the crystal may be unstable against one.", "The values with spin–orbit coupling rest on a further run, with no atom moved and the spins started along c. All the others leave it out.", "The hull is built from a list of measured and predicted phases of these elements, in the same method. Most of those were relaxed by a learned potential and then loosely by DFT, which in a few left the potential's cell as it was.", "In our tests the cohesive energies of 22 transition metals missed by 0.4 eV per atom on average, and a compound carries its elements' errors in proportion.", "A label such as F1 counts that element's sites, in the structure's order.", "The formation energy is relative to fcc Ag, grey Sn and F₂ molecules.", "Our list of phases has no other structure of this formula, so none was compared.", "Its gap is called direct or indirect in the zone of the magnetic cell, which is twice as large as the crystal's primitive cell and folds its bands.", "r²SCAN can choose the wrong magnetic order, or give one to a crystal that really has none."], "caution": "Some of these results are doubtful; see the notes after them.", "structure": {"cell": {"a": 9.144, "b": 7.233, "c": 4.759, "beta": 101.72}, "sites": [["Ag", "4i", 0.359, 0, 0.7135], ["Sn", "2a", 0, 0, 0], ["F", "4i", 0.1289, 0, 0.7099], ["F", "4i", 0.4163, 0, 0.2379], ["F", "8j", 0.1312, 0.1904, 0.2151]], "relaxed_in": "r²SCAN", "before_relaxation": {"source": "a calculated one from the Alexandria database", "space_group": "C2/m", "cell": {"a": 9.413, "b": 7.36, "c": 4.853, "beta": 98.14}, "sites": [["Ag", "4i", 0.3645, 0, 0.7279], ["Sn", "2a", 0, 0, 0], ["F", "4i", 0.1359, 0, 0.712], ["F", "4i", 0.4135, 0, 0.2442], ["F", "8j", 0.1232, 0.1905, 0.209]]}}, "values": {"formation_energy_eV_per_atom": -1.907, "energy_above_hull_meV_per_atom": 33, "cohesive_energy_eV_per_atom": 3.36, "band_gap_eV": 0.81, "gap_is_direct": false, "least_direct_gap_eV": 0.95, "density_g_per_cm3": 5.24, "volume_Å3_per_atom": 14.01, "magnetic_order": "antiferromagnetic", "kind_of_order_is_decided_in_this_method": true, "net_moment_μB_per_formula_unit": 0.0, "formation_energy_with_spin_orbit_eV_per_atom": -1.906, "band_gap_with_spin_orbit_eV": 0.8, "dimensions_of_bonding": 3, "is_polar": false, "nearest_neighbours_Å": {"Sn–F": 1.97, "Ag–F": 2.02}, "neighbours": {"Ag": "6 F at 2.02 to 2.44 Å [AgF₆ octahedron, uneven bonds, angles 72 to 113°]", "Sn": "6 F (4 at 1.97 and 2 at 1.99 Å) [SnF₆ octahedron]", "F1": "1 Sn at 1.99 Å and 1 Ag at 2.10 Å (Sn–F–Ag 137°)", "F2": "3 Ag (1 at 2.02, 1 at 2.42 and 1 at 2.44 Å)", "F3": "1 Sn at 1.97 Å and 1 Ag at 2.26 Å (Sn–F–Ag 140°)"}, "shortest_distances_of_other_pairs_Å": {"Ag–Ag": 3.35, "Ag–Sn": 3.8}, "lowest_mixture_of_other_formulas": [{"formula": "AgSnF6", "space_group": "P-1", "share_of_atoms": 0.727, "formation_energy_eV_per_atom": -2.17, "structure_is_from": "the Materials Project"}, {"formula": "AgF2", "space_group": "Pbca", "share_of_atoms": 0.273, "formation_energy_eV_per_atom": -1.328, "structure_is_from": "the Materials Project"}], "energy_above_that_mixture_meV_per_atom": 33}, "repeats": [{"of": "relaxation and ground state", "report": ["VASP relaxed Ag₂SnF₈ again in r²SCAN, from our DFT code's structure but with its own starting spins, with VASP's own PAW files and energies of the elements. Our DFT code's values are in brackets.", "It has space group C2/m, with a = 9.151 Å (9.144 Å), b = 7.220 Å (7.233 Å), c = 4.763 Å (4.759 Å), β = 101.70° (101.72°), and no atom shifted by more than 0.012 Å within the cell.", "Formation energy: −1.914 eV per atom (−1.907).", "Volume: 14.01 Å³ per atom (14.01).", "Gap: 0.32 eV (0.81).", "Net moment: 2.00 μB per formula unit (0.00).", "Largest site moment: 0.56 μB (0.54).", "Magnetism: undecided, since the lowest states are too close to rank with confidence. One has opposed spins and no net moment, and the results here are for another, which is ferromagnetic, with a net moment of 2.00 μB per formula unit (μ₀M = 0.151 T). The pairs that F bridges at over 140° are Ag–F–Ag at 4.76 Å (156°). The moments within atomic spheres, whose radii are about 0.4 of each atom's shortest bond and so grow with it, are Ag 0.56, F1 0.06, F2 0.23, F3 0.04 μB.", "No state is clearly lower than this one, of those found from 13 collinear starts. On the structure relaxed from parallel spins, rougher runs with fewer k-points give the states these energies in meV per Ag, by the share of Ag–Ag pairs that are opposed: none at 3.36 Å, none at 3.59 Å, all at 4.41 Å and none at 4.76 Å, −11.3; all at 3.36 Å, all at 3.59 Å, none at 4.41 Å and none at 4.76 Å, −10.1; none at 3.36 Å, all at 3.59 Å, all at 4.41 Å and all at 4.76 Å, −6.5; none at 3.36 Å, all at 3.59 Å, none at 4.41 Å and all at 4.76 Å, −4.9; parallel, 0. With the full k-points, and relaxed only where that promised a gain, the best other state lies 2.7 meV per Ag lower. That is within these runs' error, and here parallel spins are shown. The gap depends on the order: in r²SCAN and on the same k-points, the other state, with opposed spins and no net moment, has a gap that is 0.18 eV wider. The list leaves out further states, from −3.5 up.", "The rougher runs and the final ones disagree by far more than their k-points explain, so they probably reached different fillings of the orbitals. So the differences from parallel spins in the list aren't couplings of the spins and aren't counted as such, and the order is in doubt."], "run_times": {"this_calculation": ["The learned potential PET-OMat, finite-difference Hessian to precondition DFT's relaxation (11 atoms): 9 s on 4 vCPUs (Intel Xeon)."]}}], "notes_on_the_results": {"notes": ["The strongest bonds, judged by their lengths, form a three-dimensional network, which would be layers without the Ag–F bonds of 2.42 Å or more.", "The relaxed crystal is itself among the listed phases, one from Alexandria.", "In rougher runs, whose k-points may differ, another magnetic order has nearly the lowest one's energy, and a gap in r²SCAN that is about 0.3 eV narrower.", "Without a U, the gap in r²SCAN of a compound with moments on an open d shell can be several times too narrow."]}, "run_times": {"relaxation_and_ground_state": ["The learned potential PET-MAD, first guess at the structure, which DFT may not use (11 atoms): 14 s on 4 vCPUs (AMD EPYC).", "Our DFT code, r²SCAN single point, 7 runs (11 atoms): from 13 s (135 k-points, light settings) to 20 s (135 k-points, spin-polarised, light settings) on 4 vCPUs (AMD EPYC), summing to 1.9 min.", "Our DFT code, r²SCAN single point, 12 runs (spin-polarised): from 6 s (22 atoms, 72 k-points, light settings) to 14 s (22 atoms, 128 k-points) on 16 vCPUs (AMD EPYC), summing to 2.0 min.", "Our DFT code, r²SCAN relaxation, 2 runs (spin-polarised): 14 s (11 atoms, 147 k-points, 9 steps) and 23 s (22 atoms, 128 k-points, 5 steps) on 16 vCPUs (AMD EPYC).", "Our DFT code, r²SCAN single point with band energies, 4 runs (22 atoms, spin-polarised): from 10 s (45 k-points, bands at 13 k-points) to 32 s (128 k-points, bands at 115 k-points) on 16 vCPUs (AMD EPYC), summing to 76 s.", "Our DFT code, r²SCAN+SOC single point with band energies (22 atoms, 45 k-points, bands at 13 k-points): 1.8 min on 16 vCPUs (AMD EPYC).", "Together these used 99 vCPU-minutes."]}}